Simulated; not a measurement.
{"formula": "PdCrSe4", "space_group": "C2/m", "property": "plasma frequency and Fermi velocity", "method": {"name": "r²SCAN+rVV10", "program": "The DFT code and BoltzTraP2 26.3.1", "known_error": "In our tests on 28 metals, its plasma frequencies missed the measured ones by 13% in the median and were mostly too high, most of all in the magnets Fe and FeSn, at 1.7 and 2.6 times the measured."}, "notes": ["BoltzTraP2 interpolated the bands from 2017 irreducible k-points. The sums over the Fermi surface are at 300 K, without spin–orbit coupling. The plasma frequency is Drude's, unscreened. All electrons are taken to have one mean free path λ, which isn't calculated. Correlations that make electrons heavier are left out.", "These are the figures of the magnetic order that is given, and can change much with that order.", "The remaining notes are on the crystal's structure and ground state.", "Without a U, r²SCAN+rVV10 can turn an insulating sulfide or selenide with moments into a metal, as r²SCAN did GaV₄S₈ in our tests, though most such metals had no gap in HSE06 either.", "r²SCAN+rVV10 can give a metal moments that are too large, or that the real one lacks, and can choose the wrong order."], "structure": {"cell": {"a": 12.227, "b": 3.658, "c": 6.319, "beta": 120.37}, "sites": [["Pd", "2a", 0, 0, 0], ["Cr", "2d", 0, 0.5, 0.5], ["Se", "4i", 0.1275, 0, 0.4612], ["Se", "4i", 0.371, 0, 0.042]], "relaxed_in": "r²SCAN+rVV10", "starting_structure": "a calculated one from the Alexandria database"}, "values": {"plasma_frequency_eV": 3.0, "rms_fermi_velocity_1e5_m_per_s": 4.23, "resistivity_times_mean_free_path_1e-16_ohm_m2": 24.9, "lowest_plasma_frequency_eV": 2.34, "highest_plasma_frequency_eV": 3.68, "resistivity_times_mean_free_path_along_best_axis_1e-16_ohm_m2": 16.7, "resistivity_times_mean_free_path_along_worst_axis_1e-16_ohm_m2": 39.2}, "ground_state": {"method": "r²SCAN+rVV10", "program": "dft", "energy_above_hull_meV_per_atom": 34, "magnetic_order": "antiferromagnetic"}, "notes_on_the_results": {"notes": ["The plasma frequency is 3.68 eV along b, 2.81 at 6° from c and 2.34 at 6° from the normal to the bc plane, with a root mean square of 3.00. On their own k-mesh, these sums have 0.39 states per eV and atom at the Fermi level.", "The resistivity times λ is 16.7 × 10⁻¹⁶ Ω m² along b, 28.5 at 10° from c and 39.2 at 10° from the normal to the bc plane, with a harmonic mean of 24.9."]}, "run_times": {"this_property": ["r²SCAN+rVV10 single point with band energies, 11 runs (12 atoms, 384 k-points, spin-polarised): from 32 s (bands at 109 k-points) to 84 s (bands at 320 k-points) on 16 vCPUs (AMD EPYC), summing to 10 min.", "BoltzTraP2, band interpolation and Boltzmann transport, 4 runs (12 atoms): from 4 s (16 bands, 109 irreducible k-points) to 18 s (18 bands, 2,017 irreducible k-points) on 4 vCPUs (AMD EPYC), summing to 35 s.", "Together these used 2.8 vCPU-hours."]}}